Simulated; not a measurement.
{"formula": "Sr2NbN3", "space_group": "Cmc2_1", "property": "spin–orbit splittings at the band edges", "method": {"name": "r²SCAN with spin–orbit coupling", "program": "dft", "known_error": "In our tests on 11 semiconductors with no atom heavier than tellurium, r²SCAN's split-off energies were typically 5% under the measured ones (in Carrier and Wei, arXiv:cond-mat/0403409), while its gaps are usually too narrow, and its spin splittings have had only one test against measurement (Sakano et al., arXiv:1205.3005)."}, "notes": ["The bands, and so the gap, were made self-consistent with spin–orbit coupling, with no atom moved.", "Coordinates of k are in the reciprocal axes of the conventional cell.", "The remaining notes are on the crystal's structure and ground state.", "The gap in r²SCAN is typically 20 to 30% too narrow, by our tests."], "caution": "The crystal's structure or ground state is in some doubt; see the notes after the results.", "values": {"r²SCAN_gap_without_the_coupling_eV": 2.78, "r²SCAN_gap_with_the_coupling_eV": 2.78, "valence_top_at": "near k = (1, 0.06, 0)", "conduction_bottom_at": "Γ", "valence_spin_splitting_meV": 2, "valence_spin_splitting_coefficient_α_eV_Å": "under 0.05", "conduction_spin_splitting_meV": 0, "conduction_spin_splitting_coefficient_α_eV_Å": "under 0.05"}, "structure": {"cell": {"a": 11.788, "b": 6.886, "c": 5.557}, "sites": [["Sr", "8b", 0.1611, 0.1704, 0], ["Nb", "4a", 0, 0.3446, 0.5278], ["N", "4a", 0, 0.3911, 0.8766], ["N", "8b", 0.1365, 0.1977, 0.4704]], "relaxed_in": "r²SCAN", "starting_structure": "a guess, made by putting other elements into a known structure and scaling its cell"}, "ground_state": {"method": "r²SCAN", "program": "dft", "energy_above_hull_meV_per_atom": 0, "magnetic_order": "none"}, "notes_on_the_results": {"notes": ["Without the coupling, neither edge is a threefold level that lies clear of the other bands, so no split-off energy is given.", "Spins at the valence edge: the band's two branches lie 1.8 meV apart. The edge lies 0.051 Å⁻¹ from the zone-boundary point k = (1, 0, 0), where time reversal makes them meet, and under 1 meV higher than the band there. Near that point they have no splitting that is linear in k, or one with a coefficient under 0.05 eV Å. The fit gives about 0.018, which is too small to be resolved here.", "Spins at the conduction edge: the band's two branches lie within 1 meV of each other. Near Γ they have no splitting that is linear in k, or one with a coefficient under 0.05 eV Å. The fit gives about 0.043, which is too small to be resolved here.", "The remaining notes are on the crystal's structure and ground state.", "The crystal's relaxation moved far from the starting structure."]}, "run_times": {"this_property": ["r²SCAN+SOC single point with band energies (12 atoms, 48 k-points, with a search for the band edges over many further k-points): 36 s on 16 vCPUs (AMD EPYC)."]}}